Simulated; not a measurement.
{"formula": "Zr4NbC5", "space_group": "I4/mmm", "property": "Raman spectrum", "method": {"name": "harmonic modes at Γ, from force constants by perturbation theory in r²SCAN", "program": "The DFT code, with our own scripts for the modes and their symmetries", "known_error": "In our tests on 8 metals, half of 23 measured Raman lines were met within 2.1%, but three were 13 to 15% off."}, "notes": ["Only a few kinds of bond are examined in naming a mode's motion, so it may also stretch others.", "The lines' areas aren't calculated.", "The k-points can move a metal's low modes far: in our tests a denser mesh raised one by half in one metal, and made a large imaginary one real in another."], "caution": "Some of these results are doubtful; see the notes after them.", "values": {"lines_allowed_by_symmetry": 8, "strongest_line_cm-1": null, "strongest_line_percent_of_area": null, "strongest_line_efficiency_1e-9_per_cm_per_sr": null, "total_efficiency_1e-9_per_cm_per_sr": null, "lines": [{"frequency_cm-1": 131, "symmetry": "Eg", "kinetic_energy_and_motion": "Zr 94%"}, {"frequency_cm-1": 197, "symmetry": "A1g", "kinetic_energy_and_motion": "Zr 97%"}, {"frequency_cm-1": 204, "symmetry": "Eg", "kinetic_energy_and_motion": "Zr 99%"}, {"frequency_cm-1": 256, "symmetry": "A1g", "kinetic_energy_and_motion": "Zr 99%"}, {"frequency_cm-1": 458, "symmetry": "Eg", "kinetic_energy_and_motion": "C 98%; stretches Zr–C"}, {"frequency_cm-1": 487, "symmetry": "Eg", "kinetic_energy_and_motion": "C 96%; stretches Zr–C"}, {"frequency_cm-1": 551, "symmetry": "A1g", "kinetic_energy_and_motion": "C 97%"}, {"frequency_cm-1": 577, "symmetry": "A1g", "kinetic_energy_and_motion": "C 99%; stretches Zr–C"}], "optical_modes_by_where_symmetry_allows_them": {"Raman": "4A1g + 4Eg", "infrared": "5A2u + 5Eu"}}, "structure": {"cell": {"a": 3.3, "c": 23.276}, "sites": [["Zr", "4e", 0, 0, 0.1995], ["Zr", "4e", 0, 0, 0.4015], ["Nb", "2a", 0, 0, 0], ["C", "2b", 0, 0, 0.5], ["C", "4e", 0, 0, 0.0963], ["C", "4e", 0, 0, 0.3007]], "relaxed_in": "r²SCAN", "starting_structure": "a calculated one, made by putting other elements into a structure from the Materials Project or the Crystallography Open Database and relaxing it with the learned potential PET-OMat"}, "ground_state": {"method": "r²SCAN", "program": "dft", "energy_above_hull_meV_per_atom": 17, "magnetic_order": "none"}, "notes_on_the_results": {"notes": ["In r²SCAN the crystal has no gap, so any laser would be in resonance.", "A separate calculation of its harmonic spectrum, by frozen waves, found no imaginary mode at its own wavevectors."]}, "run_times": {"this_property": ["r²SCAN DFPT Γ-point phonons with their ground state (10 atoms, 675 k-points): 34 min on 16 vCPUs (Intel Xeon)."]}}